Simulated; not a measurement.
{"formula": "Na2ZnAlF7", "space_group": "Imma", "property": "band gap", "method": {"name": "HSE06, without phonons or spin–orbit coupling, but for the values that name the coupling", "program": "dft"}, "values": {"band_gap_eV": 7.37, "gap_type": "direct", "valence_top_at": "Γ", "conduction_bottom_at": "Γ", "least_direct_gap_eV": 7.37, "band_gap_with_spin_orbit_eV": 7.37}, "structure": {"cell": {"a": 7.052, "b": 10.104, "c": 7.352}, "sites": [["Na", "4a", 0, 0, 0], ["Na", "4c", 0.25, 0.25, 0.25], ["Zn", "4d", 0.25, 0.25, 0.75], ["Al", "4b", 0, 0, 0.5], ["F", "4e", 0, 0.25, 0.8745], ["F", "8h", 0, 0.0829, 0.278], ["F", "16j", 0.1862, 0.112, 0.5638]], "relaxed_in": "r²SCAN", "starting_structure": "a measured one from the Crystallography Open Database"}, "ground_state": {"method": "r²SCAN", "program": "dft", "energy_above_hull_meV_per_atom": 7, "band_gap_eV": 5.64, "magnetic_order": "none"}, "notes_on_the_results": {"notes": ["Spin–orbit coupling doesn't change the gap in r²SCAN on this structure, and so is taken not to change HSE06's."], "on_the_method": {"known_error": "In our tests on 19 halides to which it gave over 6 eV, HSE06 was 2 eV narrower than the measured gap on average."}}, "run_times": {"this_property": ["HSE06 single point with band energies (22 atoms, 3×3×3 k-mesh, bands at 5 k-points): 28 s on 16 vCPUs (AMD EPYC).", "r²SCAN+SOC single point with band energies (22 atoms, 45 k-points, with a search for the band edges over many further k-points): 17 s on 16 vCPUs (AMD EPYC).", "Together these used 12 vCPU-minutes.", "Of these, the runs added for a study of the band edges with spin–orbit coupling (methods run: r²SCAN+SOC) used 4.5 vCPU-minutes.", "A calculation may also rest on runs that weren't added for it."]}}